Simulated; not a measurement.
{"formula": "Cs3MoF6", "space_group": "Fm-3m", "property": "band gap", "method": {"name": "HSE06, without phonons or spin–orbit coupling", "program": "dft", "known_error": "In our one test on a magnet of a 4d or 5d metal HSE06's gap was about 2 eV wider than the measured one, and in 44 magnetic insulators of 3d metals it missed by 0.7 eV on average."}, "notes": ["The least direct gap is taken within one spin.", "Excitations within a partly filled d shell can absorb light far below this gap.", "An atomic sphere holds only a third to three quarters of a 4d or 5d ion's spin.", "The remaining notes are on the crystal's structure and ground state.", "The gap in r²SCAN+U may be too narrow, but a U on Mo or W can also open a gap in a crystal that is really a metal.", "r²SCAN+U can choose the wrong magnetic order, or give one to a crystal that really has none."], "caution": "The crystal's structure or ground state is in some doubt; see the notes after the results.", "structure": {"cell": {"a": 9.687}, "sites": [["Cs", "4a", 0, 0, 0], ["Cs", "8c", 0.25, 0.25, 0.25], ["Mo", "4b", 0.5, 0.5, 0.5], ["F", "24e", 0.2871, 0, 0]], "relaxed_in": "r²SCAN+U (U = 2.7 eV on Mo)", "starting_structure": "a calculated one from the Open Quantum Materials Database"}, "values": {"band_gap_eV": 3.66, "gap_type": "indirect", "valence_top_at": "X", "conduction_bottom_at": "Γ", "least_direct_gap_eV": 3.74, "least_direct_gap_at": "Γ", "sizes_of_the_largest_moments_within_atomic_spheres_μB": {"Mo": 1.74}}, "ground_state": {"method": "r²SCAN+U", "program": "dft", "energy_above_hull_meV_per_atom": 0, "band_gap_eV": 3.8, "magnetic_order": "ferromagnetic", "kind_of_order_is_decided_in_this_method": false}, "notes_on_the_results": {"notes": ["Both edges belong to the majority spin.", "The remaining notes are on the crystal's structure and ground state.", "The magnetic order is undecided, since the lowest states are too close to rank with confidence.", "The gap depends on the order: in r²SCAN+U and on the same k-points, another state, with opposed spins and no net moment, has a gap that is 0.07 eV wider."]}, "run_times": {"this_property": ["HSE06 single point with band energies (10 atoms, 3×3×3 k-mesh, bands at 3 k-points, spin-polarised): 15 s on 16 vCPUs (AMD EPYC).", "PBEsol+U single point (10 atoms, 16 k-points, spin-polarised): 6 s on 4 vCPUs (AMD EPYC).", "HSE06 single point (10 atoms, 3×3×3 k-mesh, spin-polarised): 9 s on 16 vCPUs (AMD EPYC).", "Together these used 6.8 vCPU-minutes."]}}